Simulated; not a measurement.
{"formula": "AlP", "space_group": "F-43m", "property": "a dopant's or impurity's charge states, levels and formation energy", "of": {"defect": "In on Al's site"}, "series": ["Guests on Al's site in AlP (F-43m)", "In on Al's site in different crystals"], "results": {"r²SCAN": {"method": {"name": "r²SCAN supercell at one k-point, searched from several starting structures in PBEsol, corrected for its size, and set against HSE06's band edges, with the energies of the states that are stable or nearly so from a larger supercell of 128 atoms", "program": "VASP 6.6.1 for the supercells and the alignment of the band edges, and our DFT code for the host's permittivities, gap in HSE06 and competing phases, with our own scripts for the search, the relaxations and the size correction", "known_error": "As it's run here, against 16 measured levels of s and p elements on a site (12 in Si or Ge), this method was 0.09 eV off on average, or 7% of the gap (34% at worst), where guessing mid-gap is 31% off. That passed our mark. It gave no value for 2 more. The tests of the method as it's run here weren't blind: the calculation, and our rules for which values count, were refined after results on those cases had been seen, though nothing was fitted to them. Formation energies were checked only for 8 interstitial 3d metals in Si, and were 0.43 eV (16%) from measured ones on average, and mostly too low.", "formation_energies": "They are VASP's, all raised by 0.01 eV, which is our DFT code's difference from it on single points at a charge of 0, each with its own elements. That is because VASP's PAW files here are lighter."}, "values": {"host_band_gap_in_HSE06_eV": 2.28, "stable_charges": [0], "transition_levels": [], "formation_energy_with_fermi_level_at_valence_band_top_eV": {"0": 0.12}, "formation_energy_with_fermi_level_in_mid_gap_eV": 0.12, "growth_for_these_energies": {"favours_the_defect": "most", "chemical_potentials_from_elements_at_0_K_eV": {"In": -0.76, "Al": -1.49}, "in_equilibrium_with": ["solid InP from the Materials Project"]}}, "bader_charges": {"method": "Bader's partition of r²SCAN's density in our DFT code, on VASP's structures and spins, in units of e. They are usually much smaller than formal charges.", "by_the_cell's_charge": {"0": {"guest": 0.96, "atom_that_it_replaces": 2.21, "nearest_neighbours": [{"element": "P", "count": 4, "mean_charge": -1.91, "in_the_perfect_crystal": -2.21}]}}}, "second_code": {"method": "Our DFT code repeated the stable states in r²SCAN as single points on VASP's structures and spins, with its own PAW files and its own energies of the elements. It then searched each for a lower electronic state, with the spin free and the atoms held. The structures, the band edges, any change in a larger supercell and any hydrogen-like estimate are taken from the first calculation, so those aren't checked.", "formation_energy_from_the_elements_in_mid_gap": {"VASP_eV": 0.85, "dft_eV": 0.86, "difference_as_percent": 0.8}, "search_by_charge": {"0": "It found no state more than 0.05 eV lower."}}}, "HSE06": {"method": {"name": "HSE06 supercell at one k-point, with the atoms relaxed from where r²SCAN left them after a search in PBEsol, and corrected for its size, with r²SCAN's changes of energy in a larger supercell of 128 atoms", "program": "Our DFT code, after the semilocal runs in VASP 6.6.1, with our own scripts for the search, the relaxations and the size correction", "known_error": "As it's run here, against 18 measured levels of s and p elements on a site (13 in Si or Ge), this method was 0.08 eV off on average, or 9% of the gap (36% at worst), and mostly too high, where guessing mid-gap is 32% off. That passed our mark. The tests of the method as it's run here weren't blind: the calculation, and our rules for which values count, were refined after results on those cases had been seen, though nothing was fitted to them."}, "values": {"host_band_gap_eV": 2.28, "stable_charges": [0], "transition_levels": []}}, "DD-RSH-CAM": {"method": {"name": "DD-RSH-CAM supercell at one k-point, with the atoms relaxed from where r²SCAN left them after a search in PBEsol, and corrected for its size, with r²SCAN's changes of energy in a larger supercell of 128 atoms", "program": "Our DFT code, after the semilocal runs in VASP 6.6.1, with our own scripts for the search, the relaxations and the size correction", "known_error": "As it's run here, against 16 measured levels of s and p elements on a site (13 in Si or Ge), this method was 0.10 eV off on average, or 10% of the gap (42% at worst), and mostly too high, where guessing mid-gap is 31% off. That passed our mark. It gave no value for 2 more. The tests of the method as it's run here weren't blind: the calculation, and our rules for which values count, were refined after results on those cases had been seen, though nothing was fitted to them."}, "values": {"host_band_gap_eV": 2.49, "stable_charges": [0], "transition_levels": []}}}, "agreement": "The functionals r²SCAN, HSE06 and DD-RSH-CAM agree that this defect stays neutral, with no donor or acceptor level. These results aren't independent: the hybrids start from r²SCAN's structures and spins, or from each other's, and try no other charge, and r²SCAN takes HSE06's band edges.", "formation_energy_from_the_elements_in_mid_gap": {"about": "The guest comes from its element at 0 K, and any atom that it replaces returns to its own, so no compound limits their chemical potentials. The Fermi level is in the middle of HSE06's gap, and each method has its own lowest charge there. The elements have r²SCAN's structures and magnetic orders in each method, but for weak moments and moves worth under 0.05 eV, and any change that r²SCAN found in a larger supercell is added in each. Unless it's noted otherwise, the r²SCAN and rev-vdW-DF2 values are VASP's, shifted by our DFT code's difference from it on single points in r²SCAN. The HSE06 value comes from the same code and supercells as its levels, with no dispersion forces. The rev-vdW-DF2 value comes from single points in VASP on r²SCAN's structures and spins, at each charge within 0.5 eV of the lowest in r²SCAN. HSE06's and rev-vdW-DF2's formation energies haven't been checked against measurements.", "r²SCAN": {"program": "VASP, shifted towards our DFT code", "charge": 0, "energy_eV": 0.86}, "HSE06": {"program": "our DFT code", "charge": 0, "energy_eV": 0.92, "by_charge_with_fermi_level_at_valence_band_top_eV": {"0": 0.92}}, "rev-vdW-DF2": {"program": "VASP, shifted towards our DFT code", "charge": 0, "energy_eV": 1.08}, "agreement": {"on_the_sign": "they agree", "spread_eV": 0.22, "spread_as_percent_of_the_mean_size": 23}}, "explaining_quantities": {"about": "These are for the first supercell, and the charges that came out stable, except those whose energy is only an estimate. Each functional relaxes from the last one's structure, and stops once it's predicted to gain under 8 meV more (16 in r²SCAN, after its first step), so distances may be a few hundredths of an Å off its own minimum, or still the last one's. One k-point can split bonds that should be equal, by as much as 6% for a soft centre in a narrow gap, and so a splitting of that size doesn't show a real distortion. A guest's move off its site may be false too. Orbitals are Kohn–Sham ones at the supercell's one k-point, which misses the band edges, and count from that functional's own valence-band top with no correction for the cell's charge, so they aren't transition levels. The nearest atoms needn't all be bonded.", "host_band_edges_on_r²SCAN's_structure_with_the_mean_potentials_aligned": {"r²SCAN": {"valence_band_top_eV": 0.0, "conduction_band_bottom_eV": 1.93}, "HSE06": {"valence_band_top_eV": -0.3, "conduction_band_bottom_eV": 1.98}}, "host_static_permittivity_in_r²SCAN_principal_values": [9.5, 9.5, 9.5], "r²SCAN": {"moments_and_shares": "within VASP's atomic spheres", "nearest_atoms_of_the_replaced_atom_Å": {"P": [2.37, 2.37, 2.37, 2.37]}, "by_charge": {"0": {"nearest_atoms_Å": {"P": [2.49, 2.5, 2.49, 2.5]}, "guest_off_its_site_Å": 0.04, "largest_move_of_a_host_atom_Å": 0.14, "the_cell's_moment_μB": 0, "highest_filled_orbital": {"eV": -0.04, "percent_on_the_guest": 3}, "lowest_empty_orbital": {"eV": 2.51, "percent_on_the_guest": 5}}}}, "HSE06": {"moments_and_shares": "Hirshfeld's and Voronoi's, in our DFT code", "nearest_atoms_of_the_replaced_atom_Å": {"P": [2.37, 2.37, 2.37, 2.37]}, "by_charge": {"0": {"nearest_atoms_Å": {"P": [2.51, 2.51, 2.51, 2.51]}, "guest_off_its_site_Å": 0.04, "largest_move_of_a_host_atom_Å": 0.16, "the_cell's_moment_μB": 0, "highest_filled_orbital": {"eV": -0.08, "percent_on_the_guest": 2}, "lowest_empty_orbital": {"eV": 2.89, "percent_on_the_guest": 1}}}}, "DD-RSH-CAM": {"moments_and_shares": "Hirshfeld's and Voronoi's, in our DFT code", "nearest_atoms_of_the_replaced_atom_Å": {"P": [2.37, 2.37, 2.37, 2.37]}, "by_charge": {"0": {"nearest_atoms_Å": {"P": [2.52, 2.52, 2.52, 2.52]}, "guest_off_its_site_Å": 0.04, "largest_move_of_a_host_atom_Å": 0.17, "the_cell's_moment_μB": 0, "highest_filled_orbital": {"eV": -0.08, "percent_on_the_guest": 2}, "lowest_empty_orbital": {"eV": 3.09, "percent_on_the_guest": 1}}}}}, "structure": {"host": {"relaxed_in": "r²SCAN", "relaxed_by": "our DFT code", "cell": {"a": 5.478}, "sites": [["Al", "4a", 0, 0, 0], ["P", "4c", 0.25, 0.25, 0.25]], "starting_structure": "a measured one from the Crystallography Open Database"}, "defect_in_r²SCAN": {"supercell_vectors_Å": [[-8.218, 0.0, 8.218], [0.0, 8.218, 8.218], [-8.218, 8.218, 0.0]], "the_16_nearest_atoms_from_the_guest_by_charge_Å": {"0": [["P", 1.45, 1.41, 1.45], ["P", 1.43, -1.46, -1.43], ["P", -1.45, 1.42, -1.45], ["P", -1.42, -1.46, 1.44], ["Al", 0.0, 2.72, -2.76], ["Al", -2.76, 2.72, 0.0], ["Al", 0.01, 2.72, 2.76], ["Al", 2.76, 2.72, 0.01], ["Al", 2.75, -0.04, -2.75], ["Al", -2.75, -0.04, 2.76], ["Al", -2.76, -0.04, -2.75], ["Al", 2.76, -0.04, 2.76], ["Al", -2.74, -2.78, 0.0], ["Al", 0.0, -2.78, -2.74], ["Al", 2.75, -2.78, 0.01], ["Al", 0.01, -2.78, 2.75]]}}}, "notes": {"on all the methods": ["Charges from +2 to −2 were calculated, in a supercell of 54 atoms whose images lie 11.6 Å apart. There, at one mean-value k-point, away from Γ, VASP relaxed 20 defect structures with PBEsol, and then, with r²SCAN, the best at each charge that the defect held. A relaxation stops, often at its first step in the second functional, once it is predicted to gain under 4 meV more in the first or 8 meV in the second (16 after its first step), and that gain is counted. One that runs out of steps may have up to 50 meV left. The size correction (after Kumagai and Oba) uses a static permittivity of 9.5. Of the structures in PBEsol, 4 began from random distortions, at a charge of 0. Where PBEsol left other forms near the best there, the lowest few were relaxed in r²SCAN too. That stage found no clearly lower state that is counted.", "An electron that might trap itself beside it wasn't sought.", "Only the nearest neighbours are listed, so longer bonds may be left out.", "Every value leaves out spin–orbit coupling, which in r²SCAN narrows the host's gap by 0.02 eV (1%).", "The host was relaxed with its symmetry kept. On a coarser k-mesh that both codes took, VASP's gap with the supercell's PAW files differs from our DFT code's in HSE06 by +0.004 eV (+0.2%), and in DD-RSH-CAM by +0.014 eV (+0.6%).", "DD-RSH-CAM's share of exact exchange comes from the electronic permittivity in r²SCAN, and wasn't made self-consistent. Fitted to the screening in the random-phase approximation on r²SCAN's bands, its inverse range is 1.23 Å⁻¹.", "The search can still miss a lower structure. In 91 settled defects of a random sample, twelve further random starting structures at each charge that they held lowered the least energy at some Fermi level by over 0.1 eV in 11, in r²SCAN's first supercell. The median of those falls was 0.4 eV (17% of the gap), and the largest 1.9 eV. Counting unstable charges too, 27 of 424 states fell by over 0.1 eV. This record's values include no such further random structures.", "To scale any error here, 0.1 eV is 4.4% of this crystal's gap in HSE06. The tests and other runs of ours that the methods' notes cite mostly used earlier builds of the programs."], "on r²SCAN": ["Aligned by the mean electrostatic potential, HSE06's valence-band top lies 0.30 eV below r²SCAN's, and its conduction-band bottom 0.05 eV above r²SCAN's, whose gap is 1.93 eV with the supercell's settings. Unless it is said below, a deep level stays put while those edges move, so its depth changes by that edge's shift.", "With r²SCAN, VASP also relaxed the states that are stable or nearly so in a larger supercell, of 128 atoms whose images lie 15.5 Å apart, and corrected them likewise. That changed their energies by −0.03 eV at 0. The results include those changes, while the structures are the first cell's. Any other charge takes the change of the nearest one that was repeated. Counting from the valence-band top, the first cell alone gave no level in the gap.", "The defect is neutral at every Fermi level, with no level in the gap.", "At a charge of 0, it has 4 P at 2.49 Å, where Al had 4 P at 2.37 Å.", "With the Fermi level at the valence-band top, the formation energy is 1.64 eV at a charge of +2. By these runs that charge is never stable, and in a larger cell the defect may not keep it.", "The chemical potentials rest on energies at 0 K in r²SCAN, by our DFT code, of the elements, the host and any competing phases, each relaxed within its symmetry and searched for lower magnetic states in small cells. Those phases were picked from lists of known and predicted crystals by earlier calculations and learned potentials' estimates, so one may have been missed. Unmeasured cells that seem to be only the host with a little of the guest weren't counted.", "The formation energy depends only on the difference between the two chemical potentials, and other pairs may give the same."], "on HSE06": ["Our DFT code then relaxed the perfect cell and two of the defect's structures in HSE06, on the same lattice. The perfect cell's atoms hardly moved. The valence-band top is the perfect cell's highest level, moved by HSE06's step from its k-point to the true top, and the gap of 2.3 eV is HSE06's by our DFT code.", "At each structure's end our DFT code searched for a lower electronic state, with the net spin free. The atoms were held in that search, so it can miss a state that is lower only once they have moved. For the states that count it found none more than 0.03 eV lower.", "With r²SCAN, VASP also relaxed the states that are stable or nearly so in a larger supercell, of 128 atoms whose images lie 15.5 Å apart, and corrected them likewise. That changed their energies by −0.03 eV at 0. HSE06 wasn't run in that cell, and its energies at those charges are given the same changes. Any other charge takes the change of the nearest one that was repeated.", "The defect is neutral at every Fermi level, with no level found in the gap. No positive state was found to be stable in the gap. No negative state was found to be stable in the gap.", "Counting from the valence-band top, the study from r²SCAN's energies, in the same gap, has no level in the gap.", "At a charge of 0, it has 4 P at 2.51 Å, where Al had 4 P at 2.37 Å.", "The defect's own relaxation in HSE06 gained 0.01 eV at +2 and 0.00 eV at 0."], "on DD-RSH-CAM": ["Our DFT code then relaxed the perfect cell and two of the defect's structures in DD-RSH-CAM, on the same lattice. The perfect cell's atoms hardly moved. The valence-band top is the perfect cell's highest level, moved by DD-RSH-CAM's step from its k-point to the true top, and the gap of 2.5 eV is DD-RSH-CAM's by our DFT code. DD-RSH-CAM's share of exact exchange falls from 100% at short range to 14% at long range, which is the inverse of the crystal's electronic permittivity, and is half way between at 0.4 Å.", "At each structure's end our DFT code searched for a lower electronic state, with the net spin free. The atoms were held in that search, so it can miss a state that is lower only once they have moved. For the states that count it found none more than 0.03 eV lower.", "With r²SCAN, VASP also relaxed the states that are stable or nearly so in a larger supercell, of 128 atoms whose images lie 15.5 Å apart, and corrected them likewise. That changed their energies by −0.03 eV at 0. DD-RSH-CAM wasn't run in that cell, and its energies at those charges are given the same changes. Any other charge takes the change of the nearest one that was repeated.", "The defect is neutral at every Fermi level, with no level found in the gap. No positive state was found to be stable in the gap. No negative state was found to be stable in the gap.", "Counting from the valence-band top, the study from r²SCAN's energies, in HSE06's gap of 2.3 eV, has no level in the gap.", "At a charge of 0, it has 4 P at 2.52 Å, where Al had 4 P at 2.37 Å.", "The defect's own relaxation in DD-RSH-CAM gained 0.02 eV at +2 and 0.01 eV at 0."]}, "run_times": ["HSE06 single point, with a search for lower states, in our DFT code (54 atoms): 66 s on 8 vCPUs (AMD EPYC).", "HSE06 relaxation, with a search for lower states, in our DFT code, 3 runs (54 atoms): 26 to 97 s each on 8 vCPUs (AMD EPYC, Intel Xeon).", "HSE06 band edges of the host in our DFT code (2 atoms): 4 s on 16 vCPUs (AMD EPYC).", "DD-RSH-CAM single point, with a search for lower states, in our DFT code (54 atoms): 87 s on 8 vCPUs (AMD EPYC).", "DD-RSH-CAM relaxation, with a search for lower states, in our DFT code, 3 runs (54 atoms): 34 to 113 s each on 8 vCPUs (AMD EPYC).", "DD-RSH-CAM band edges of the host in our DFT code (2 atoms): 5 s on 16 vCPUs (AMD EPYC).", "HSE06 single point of a reference in our DFT code, 2 runs (1 atoms): 11 to 15 s each on 8 vCPUs (AMD EPYC).", "r²SCAN single point, with a search for lower states, in our DFT code, 2 runs (54 atoms): 27 to 83 s each on 8 vCPUs (AMD EPYC, Intel Xeon).", "r²SCAN single point of a reference in our DFT code, 2 runs (1 atoms): 4 to 7 s each on 8 vCPUs (AMD EPYC, Intel Xeon)."]}